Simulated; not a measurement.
{"formula": "RbSrPuBr6", "space_group": "P-31c", "property": "band gap", "method": {"name": "HSE06, without phonons or spin–orbit coupling", "program": "dft", "known_error": "We have no test on such magnets, and in our tests on four magnetic dioxides of actinides HSE06 missed the measured gap by 0.3 eV on average."}, "notes": ["The least direct gap is taken within one spin.", "Spin–orbit coupling, which is left out, splits a partly filled f shell, and may change this gap markedly.", "The remaining notes are on the crystal's structure and ground state.", "A partly filled 5f shell has several states in r²SCAN, and a calculation can end in one that is up to 0.1 eV per atom above the lowest, with another gap and another ranking of the magnetic orders.", "r²SCAN puts the filled 5f levels of plutonium too high and the empty ones too low, so the real gap may be much wider than r²SCAN's, as it was by 1.5 to 2 eV in our tests of three dioxides.", "r²SCAN+rVV10 can choose the wrong magnetic order, or give one to a crystal that really has none."], "caution": "The crystal's structure or ground state is in some doubt; see the notes after the results.", "structure": {"cell": {"a": 7.75, "c": 13.749}, "sites": [["Rb", "2b", 0, 0, 0], ["Sr", "2c", "1/3", "2/3", 0.25], ["Pu", "2d", "2/3", "1/3", 0.25], ["Br", "12i", 0.0154, 0.3784, 0.6298]], "relaxed_in": "r²SCAN+rVV10", "starting_structure": "a calculated one from the Alexandria database"}, "values": {"band_gap_eV": 3.54, "gap_type": "indirect", "valence_top_at": "Γ", "conduction_bottom_at": "M", "least_direct_gap_eV": 3.57, "least_direct_gap_at": "Γ", "band_gap_with_spin_orbit_eV": null}, "ground_state": {"method": "r²SCAN+rVV10", "program": "dft", "energy_above_hull_meV_per_atom": 55, "band_gap_eV": 1.1, "band_gap_with_spin_orbit_eV": 0.95, "magnetic_order": "ferromagnetic", "kind_of_order_is_decided_in_this_method": false}, "notes_on_the_results": {"notes": ["Both edges belong to the majority spin.", "HSE06 with spin–orbit coupling isn't set up here for magnets. The change that the coupling makes in r²SCAN+rVV10 would leave a gap of 3.38 eV, but what it does to this partly filled shell there needn't hold in HSE06.", "The remaining notes are on the crystal's structure and ground state.", "The ground state's moments on plutonium are the spins alone, without the orbital moments that spin–orbit coupling brings. The real moments on plutonium, and their order, may be quite different, or they may vanish.", "The magnetic order is undecided, since the lowest states are too close to rank with confidence.", "A distortion to a lower symmetry strains the crystal by up to 0.2% and shifts atoms by up to 0.02 Å, which is averaged out in the structure that is given."]}, "run_times": {"this_property": ["HSE06 single point with band energies, 2 runs (18 atoms, 12 k-points, bands at 6 k-points, spin-polarised): 12 to 14 min each on 32 vCPUs (Intel Xeon).", "PBEsol+U single point, 2 runs (18 atoms, 4 k-points, spin-polarised): 27 s to 1.9 min each on 4 vCPUs (Intel Xeon).", "PBEsol+U search for the lowest filling of the orbitals (18 atoms, 4 k-points, spin-polarised, light settings): 2.7 min on 4 vCPUs (Intel Xeon).", "Together these used 14 vCPU-hours."]}}